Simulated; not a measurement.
{"formula": "Tl2BrCl", "space_group": "Fm-3m", "property": "orbital make-up of the electronic states", "method": {"name": "r²SCAN+rVV10, with Löwdin's projections of the states", "program": "our DFT code", "known_error": "In our tests on 61 crystals, our DFT code and VASP agreed within 0.05 eV on a centre and 1 point on a share nine times in ten, but another choice of orbitals often changes a share by 10 to 60% of itself, and typically moves a centre by 0.1 eV, or by 0.3 for an early metal's d and 0.7 for a metal's p."}, "notes": ["Our DFT code projects the states on free atoms' orbitals, made orthogonal by Löwdin's method, and our own script averages over energy, so counts and shares are approximate.", "A shell's centre is the mean energy of the middle 80% of its filled states, over all its element's atoms, and its marks are the means around their 10% and 90% points. Its count includes its share of the bonds, so a formally empty shell has one too.", "Energies are from the valence-band top, and states are counted down to −17 eV. A shell may have gaps between its marks, so its centre is a mean and needn't be a level. Weight in a distant band can pull a mark far out, and the centre too.", "The shares of the highest filled and the lowest empty state are means over any states that are degenerate with them. Those within 0.3 eV can differ, since a flatter band nearby can outweigh that state.", "The rest of the states lies in shells that aren't named, such as most elements' outer s, or in no orbital, as between the atoms.", "These states are calculated without spin–orbit coupling, which would split Br 4p and Tl 6p.", "The remaining notes are on the crystal's structure and ground state.", "Without spin–orbit coupling, the gap in r²SCAN+rVV10 of a halide of Tl or Pb is typically about 10% too narrow.", "With spin–orbit coupling a gap in r²SCAN+rVV10 is usually too narrow, so it needn't be nearer the real one than the gap without."], "structure": {"cell": {"a": 7.746}, "sites": [["Tl", "8c", 0.25, 0.25, 0.25], ["Br", "4a", 0, 0, 0], ["Cl", "4b", 0.5, 0.5, 0.5]], "relaxed_in": "r²SCAN+rVV10", "starting_structure": "a calculated one from the Alexandria database"}, "values": {"filled_shells": {"Tl 6s": {"electrons_per_atom": 1.9, "centre_eV": -3.79, "lower_mark_eV": -5.4, "upper_mark_eV": -0.8}, "Tl 6p": {"electrons_per_atom": 0.8, "centre_eV": null, "lower_mark_eV": null, "upper_mark_eV": -1.7}, "Br 4p": {"electrons_per_atom": 5.3, "centre_eV": -1.85, "lower_mark_eV": -4.0, "upper_mark_eV": -0.7}, "Cl 3p": {"electrons_per_atom": 5.5, "centre_eV": -1.89, "lower_mark_eV": -3.6, "upper_mark_eV": -1.0}}, "shares_within_0.3_eV_of_the_valence_band_top_percent": {"Br 4p": 47, "Tl 6s": 34, "Cl 3p": 17, "Tl 6p": 2, "the rest": 1}, "shares_within_0.3_eV_of_the_conduction_band_bottom_percent": {"Tl 6p": 79, "Cl 3p": 2, "Br 4p": 2, "Tl 6s": 1, "the rest": 17}, "shares_of_the_highest_filled_state_percent": {"Br 4p": 47, "Tl 6s": 35, "Cl 3p": 17}, "shares_of_the_lowest_empty_state_percent": {"Tl 6p": 81, "the rest": 19}}, "ground_state": {"method": "r²SCAN+rVV10", "program": "our DFT code", "energy_above_hull_meV_per_atom": 6, "magnetic_order": "none"}, "notes_on_the_results": {"notes": ["Part of Tl 6p lies far down, among the s bands, which pull its lower mark down to −14.3 eV, and can pull its centre too, which comes out at −4.79 eV, so neither is given as a value."]}, "run_times": {"this_property": ["Our DFT code, r²SCAN+rVV10 single point with density of states (4 atoms, 6×6×6 k-mesh, 13×13×13 k-mesh for the density of states): 17 s on 4 vCPUs (Intel Xeon)."]}}